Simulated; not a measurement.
{"formula": "LaPt", "space_group": "Cmcm", "property": "phonon-limited electrical resistivity", "method": {"name": "Harmonic phonons and their coupling to the electrons by linear response in PBEsol, with spin–orbit coupling, and then the Boltzmann equation, whose result our own script scales to the converged plasma energy", "program": "dft", "known_error": "In our tests on 16 heavy metals it gave 0.6 to 1.3 times the measured resistivities, and typically 0.85 times."}, "notes": ["The mesh of phonons stands for a supercell 12 Å wide. The electrons' smearing of 0.4 eV, with which the phonons were calculated, can hide a weak charge-density wave. For the sums over the Fermi surface, the phonons and their coupling were interpolated onto a much denser mesh.", "The resistivity that is given without an axis is the inverse of the conductivity's mean over directions, the mean free path is a mean too, and the plasma energy a root mean square.", "In our tests on 19 superconductors, which were without spin–orbit coupling, λ in PBEsol missed the value inferred from experiment by a factor of 1.4 on average.", "It's in PBEsol since we don't run r²SCAN's linear response with spin–orbit coupling."], "caution": "Some of these results are doubtful; see the notes after them.", "values": {"resistivity_300K_microohm_cm": 19, "resistivity_by_axis_300K_microohm_cm": {"a": 19, "b": 28, "c": 14}, "resistivity_rise_300K_percent_per_K": 0.34, "resistivity_77K_microohm_cm": 4.0, "resistivity_of_8nm_wire_along_best_of_three_axes_300K_microohm_cm": 22, "current_weighted_mean_free_path_300K_nm": 7.0, "drude_lifetime_300K_fs": 11, "electronic_thermal_conductivity_by_wiedemann_franz_300K_W_per_m_K": 39, "plasma_energy_eV": 5.0, "plasma_energy_by_axis_eV": {"a": 5.0, "b": 4.0, "c": 5.8}, "root_mean_square_fermi_speed_1e6_m_per_s": 0.58, "states_of_both_spins_at_fermi_level_per_eV_per_atom": 0.68, "electron_phonon_coupling_lambda": 0.41, "transport_electron_phonon_coupling": 0.39, "phonon_energy_below_which_half_of_the_transport_coupling_lies_meV": 9.3, "phonon_energy_below_which_half_of_the_resistivity_at_77K_lies_meV": 8.4}, "structure": {"cell": {"a": 3.987, "b": 11.176, "c": 4.541}, "sites": [["La", "4c", 0, 0.1352, 0.25], ["Pt", "4c", 0, 0.4081, 0.25]], "relaxed_in": "r²SCAN", "starting_structure": "a calculated one from the Materials Project"}, "ground_state": {"method": "r²SCAN", "program": "dft", "energy_above_hull_meV_per_atom": 0, "magnetic_order": "none"}, "notes_on_the_results": {"notes": ["The values aren't for the structure given, but for the one to which it relaxes again in PBEsol without spin–orbit coupling, where its volume is 3.8% smaller.", "In μΩ cm, the resistivity is 1207 times the transport coupling, λ_tr, over the square of the plasma energy in eV, times 0.99 for how fully 300 K excites the phonons, and times 0.99 for the rest: the current favours the states that scatter least, and the bands change within kT of the Fermi level. The rise with temperature and the value at 77 K are by Ziman's formula, which at 77 K lay 10 to 80% above the full Boltzmann equation in our tests.", "The wire is a square one along c, the best of three directions at right angles, whose walls scatter every electron diffusely. Wires in other directions may differ: in our two tests on cubic metals, they gave up to 7% more in NiAl, and about twice as much in ReO₃.", "The mean free path isn't scaled to the converged plasma energy, and its convergence with the mesh for the Fermi surface wasn't checked. With an eighth of the points on the mesh for the Fermi surface, the resistivity comes out within 1%, and the wire's differs by under 1%. The full mesh's density of states is within 3% of the converged one. The phonons' own mesh wasn't refined. The phonons were calculated directly at none of the wavevectors that would double the primitive cell, so an instability there could be missed."]}, "run_times": {"this_property": ["PBEsol single point (4 atoms, 100 k-points): 4 s on 4 vCPUs (Intel Xeon).", "PBEsol relaxation (4 atoms, 420 k-points, 6 steps): 11 s on 4 vCPUs (Intel Xeon).", "PBEsol relaxation (4 atoms, 2,160 k-points, 5 steps): 15 s on 16 vCPUs (Intel Xeon).", "PBEsol+SOC DFPT electron–phonon coupling with its ground state, Boltzmann resistivity and Eliashberg equations (4 atoms, 9×9×9 k-mesh, 3×3×3 q-mesh, 22×22×22 fine k- and q-mesh): 74 min on 60 vCPUs (Intel Xeon).", "Together these used 74 vCPU-hours."]}}